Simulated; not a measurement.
{"formula": "KAgTiBr6", "space_group": "P-31c", "property": "electric field gradients and quadrupole couplings", "method": {"name": "r²SCAN+rVV10", "program": "dft", "known_error": "In our tests on 74 crystals, 83 quadrupole couplings of various elements lay typically 10% from the measured ones, and within 25% four times in five, though small ones can be far off."}, "notes": ["The gradients are for atoms at rest. Vzz is the tensor's principal value of largest size. A coupling is the size of eQVzz/h, for the isotope's tabulated quadrupole moment Q (Stone, IAEA, INDC(NDS)-0833, 2021).", "The remaining notes are on the crystal's structure and ground state.", "r²SCAN+rVV10 puts Cu's and Ag's filled d levels too high, so such a compound's gap is typically 1 to 2 eV too narrow, and can close."], "structure": {"cell": {"a": 7.085, "c": 13.074}, "sites": [["K", "2b", 0, 0, 0], ["Ag", "2c", "1/3", "2/3", 0.25], ["Ti", "2d", "2/3", "1/3", 0.25], ["Br", "12i", 0.0339, 0.3906, 0.6374]], "relaxed_in": "r²SCAN+rVV10", "starting_structure": "a calculated one from the Alexandria database"}, "values": {"sites": {"K": {"Vzz_1e21_V_per_m2": -0.062, "asymmetry": 0.0, "isotope": "39K", "quadrupole_coupling_size_MHz": 0.091, "highest_NQR_line_MHz": 0.046}, "Ag": {"Vzz_1e21_V_per_m2": 0.99, "asymmetry": 0.0}, "Ti": {"Vzz_1e21_V_per_m2": -0.29, "asymmetry": 0.0, "isotope": "49Ti", "quadrupole_coupling_size_MHz": 1.76, "highest_NQR_line_MHz": 0.377}, "Br": {"Vzz_1e21_V_per_m2": 18.2, "asymmetry": 0.37, "Vzz_axis": "towards a neighbouring Ti", "isotope": "79Br", "quadrupole_coupling_size_MHz": 136, "highest_NQR_line_MHz": 69.4}}}, "ground_state": {"method": "r²SCAN+rVV10", "program": "dft", "energy_above_hull_meV_per_atom": 57, "magnetic_order": "none"}, "notes_on_the_results": {"notes": ["By Löwdin's projections, Br's p orbital along the axis of Vzz holds 1.70 electrons, and the two across it 1.87 each on average. These counts move charge from anions to cations, so they compare only between sites with like neighbours, and to about 0.03 electron. In our tests an imbalance of under 0.2 electron followed the gradient poorly."]}, "run_times": {"this_property": ["r²SCAN+rVV10 single point with electric field gradients (18 atoms, 75 k-points): 8 s on 16 vCPUs (AMD EPYC).", "r²SCAN+rVV10 single point (18 atoms, 75 k-points): 16 s on 16 vCPUs (Intel Xeon).", "Together these used 6.4 vCPU-minutes."]}}